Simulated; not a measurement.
{"material": "amorphous SiO₂/largely crystalline HfO₂ with an oxide layer of Zr", "family": "dipole layers between amorphous silica and largely crystalline hafnia", "design": {"dopant": "Zr", "codopant": null, "share": 50}, "added_cations_1e14_per_cm2": {"Zr": 7.26}, "method": "Learned potentials made this structure. NEP89 quenched the two films, and PET-MAD relaxed them, and then, with every mass set to 25 u, melted the middle of the stack at 5000 K, held it at 3200 K for 4.5 ps, cooled it to 1400 K in 9 ps and then to 100 K, and relaxed it. r²SCAN at 500 eV (PAW, Γ point, dipole correction) then relaxed it for up to 12 steps, towards 0.12 eV/Å. Atoms tagged 0 stayed where the potentials put them, and those tagged 2 moved as one body. The undoped stacks' and crystalline oxides' values were calculated beforehand in the DFT code, with the same PAW files. A threshold shift is the vacuum step of a blank, which is the same stack with a layer of HfO₂, less this stack's.", "check_against_measurements": "This method missed its check: for six elements, differences between mean shifts were 0.32 V off, where 0.25 was allowed and predicting no change gives 0.44. That supports a large change's direction, and not its size. The other quantities are unchecked. No measured shift was compared for Zr.", "limits": "There is no silicon channel, gate metal or fixed charge, and the layer was put at the interface by hand. The potentials have no explicit long-range electrostatics. PET-MAD's energies favour large dipoles more than r²SCAN's do, so it probably exaggerates differences between layers. The slab's free faces can set its gap. The melt's height is fixed by an assumed volume for each oxide, which the added thickness mostly repeats.", "note": "This is one small glass. Its step scatters from glass to glass by 0.6 to 1.2 V, depending on the layer, so only the mean of many is a prediction. A state's shares are as the DFT code divides it among the atoms, and another division would give other shares.", "zero_of_the_shifts": "The blank only adds HfO₂ to HfO₂, which should shift nothing, yet its vacuum step lies 0.26 ± 0.05 V from that of the stack with no layer, for an unknown cause. So the zero of these shifts is unsure by about that much, and those from the blank were mostly more negative than the measured ones. This layer's mean shift is negative from the blank and positive from the stack with no layer, so the calculation doesn't show which way it moves a threshold.", "threshold_shift_of_all_cells_V": {"mean": -0.075, "standard_error": 0.065, "cells": 125, "mean_from_the_stack_with_no_layer": 0.199}, "r2SCAN": {"vacuum_step_hafnia_less_silica_eV": -1.673, "slab_gap_eV": 4.202, "highest_filled_state_shares": {"O": 0.95, "Si": 0.0, "Hf": 0.04, "Zr": 0.02}, "lowest_empty_state_shares": {"O": 0.4, "Si": 0.0, "Hf": 0.24, "Zr": 0.36}, "threshold_shift_V": -0.327, "largest_force_left_eV_per_angstrom": 0.116, "dopants": {"Zr": {"effective_coordination_number": 4.75, "oxygen_bond_angstrom": 2.038, "share_of_its_oxygens_on_Si": 0.34, "share_of_its_oxygens_on_Hf": 0.63}}, "Si_O_Si_bridges": 43, "oxygens_on_one_Si": 11, "O_O_bonds": 0}, "HSE06_on_that_structure": {"vacuum_step_hafnia_less_silica_eV": -1.778, "slab_gap_eV": 5.296}, "structure_from_the_learned_potentials": {"cell_angstrom": [10.5, 10.5, 29.0], "elements": "O O O O Si O O Si O O O Si O O Si O O Si O O O O O O O O O O Si O Si O Si O O Si O Si O O O O Si O Si O O Si O O Si Si Si O O Si O O O O O Si Si O Si Si O Si Si Si O O O O O O O O O O O Hf Hf O Hf Hf O O O O O O O O O O O O O Hf O Hf O Hf O O O Hf O O O O Hf O O O O O Hf O Hf O Hf Hf Hf Hf Hf Hf Hf Hf O O O Hf Hf O O Hf O O O Hf O Hf O O O O Zr Zr O Zr O Zr Zr O O O Zr O Zr O O O O O Zr O", "tags": "101111010100111100110011010010011000100010010101010101110000000101001001112111112221212111222121222222121211122211112212112111112122122222221112111111111111111111111111", "positions_angstrom": [[4.147, 1.372, 10.325], [8.316, 8.392, 5.324], [4.024, 5.838, 12.027], [3.838, 2.156, 13.717], [2.666, 9.149, 15.721], [8.559, 4.401, 12.171], [6.318, 6.711, 5.146], [4.184, 2.157, 11.838], [1.421, 1.264, 5.4], [6.48, 0.265, 10.152], [6.534, 1.057, 5.825], [5.37, 5.598, 5.838], [4.256, 9.34, 9.952], [4.347, 5.139, 9.484], [9.082, 7.645, 10.629], [5.385, 7.056, 14.982], [9.181, 1.003, 5.466], [1.27, 0.757, 8.697], [10.346, 8.411, 11.164], [7.973, 1.905, 11.489], [0.269, 9.429, 5.6], [5.67, 9.144, 5.632], [7.16, 5.942, 13.688], [1.642, 9.748, 9.381], [2.613, 5.385, 7.441], [6.454, 5.534, 11.035], [7.86, 4.992, 8.002], [8.038, 2.604, 7.182], [4.906, 5.01, 10.998], [3.978, 0.631, 5.601], [2.709, 4.539, 6.056], [9.327, 6.252, 9.853], [2.801, 8.661, 9.875], [3.137, 3.019, 6.354], [5.168, 0.045, 7.898], [8.206, 8.943, 8.225], [0.996, 1.763, 9.884], [0.126, 0.5, 5.983], [1.202, 4.577, 5.464], [2.591, 0.856, 7.77], [2.572, 2.68, 11.79], [9.595, 8.329, 7.646], [6.825, 8.054, 5.907], [3.04, 7.401, 8.873], [2.78, 1.459, 6.269], [6.203, 1.465, 15.644], [8.992, 4.563, 5.662], [7.581, 5.648, 12.172], [10.44, 6.802, 5.672], [5.526, 1.069, 12.458], [10.389, 5.257, 6.145], [1.208, 1.87, 11.496], [3.793, 6.082, 8.281], [7.577, 9.951, 12.542], [9.25, 3.624, 9.783], [6.964, 0.637, 11.65], [3.939, 5.173, 5.169], [8.042, 10.459, 7.659], [7.034, 8.044, 7.536], [0.086, 0.824, 7.596], [4.993, 6.322, 7.238], [9.786, 8.22, 6.031], [7.77, 4.099, 6.652], [8.185, 8.698, 9.798], [9.235, 4.966, 8.871], [4.982, 0.196, 9.527], [6.305, 4.276, 5.994], [5.329, 0.082, 6.275], [9.03, 3.118, 11.317], [7.97, 1.132, 6.547], [10.423, 5.112, 7.779], [2.5, 8.172, 11.414], [8.397, 7.148, 16.067], [9.827, 3.57, 20.25], [5.77, 7.09, 23.8], [9.785, 7.098, 20.147], [6.852, 3.586, 18.996], [7.532, 8.834, 18.1], [2.38, 9.219, 18.912], [3.68, 10.426, 16.145], [8.533, 1.838, 22.038], [1.813, 8.835, 23.426], [4.399, 0.087, 22.327], [1.733, 3.861, 19.417], [9.647, 3.588, 22.327], [3.693, 0.147, 18.361], [5.811, 5.333, 21.844], [2.838, 3.338, 16.618], [7.198, 6.984, 19.918], [4.662, 7.179, 20.166], [8.212, 7.084, 23.852], [2.96, 0.086, 23.851], [3.284, 5.337, 22.039], [7.233, 0.009, 20.231], [0.52, 7.088, 23.798], [6.171, 9.53, 14.989], [5.77, 3.586, 23.802], [0.563, 8.834, 21.841], [2.961, 3.586, 23.854], [1.812, 5.336, 23.426], [8.212, 0.086, 23.85], [7.065, 8.835, 23.428], [1.2, 9.684, 16.011], [1.813, 1.834, 23.426], [4.647, 3.6, 20.228], [0.561, 5.337, 21.84], [10.328, 0.077, 20.025], [8.474, 7.023, 18.26], [4.16, 5.392, 18.359], [3.284, 1.838, 22.038], [8.535, 8.836, 22.037], [8.532, 5.337, 22.036], [5.848, 5.354, 19.612], [10.176, 8.263, 17.887], [10.254, 2.321, 17.762], [2.983, 7.792, 16.53], [8.212, 3.588, 23.854], [5.811, 1.828, 21.844], [6.644, 2.975, 17.014], [0.56, 1.827, 21.842], [7.206, 10.202, 16.661], [4.679, 0.171, 20.138], [7.064, 1.834, 23.428], [0.576, 8.717, 19.626], [6.702, 5.763, 15.708], [3.43, 3.42, 18.499], [0.473, 1.973, 19.579], [10.042, 3.829, 16.597], [4.398, 3.587, 22.33], [3.46, 7.353, 18.446], [2.961, 7.086, 23.852], [5.812, 8.834, 21.844], [1.784, 6.829, 19.422], [9.649, 0.087, 22.325], [7.064, 5.336, 23.428], [3.284, 8.836, 22.037], [0.52, 3.588, 23.796], [4.399, 7.088, 22.328], [5.771, 0.087, 23.8], [0.52, 0.086, 23.798], [8.147, 3.943, 16.071], [6.239, 8.817, 19.795], [8.841, 10.15, 15.69], [9.649, 7.087, 22.325], [8.219, 7.168, 11.948], [2.906, 8.911, 14.098], [2.927, 5.53, 14.456], [4.924, 8.941, 18.198], [3.91, 7.048, 13.583], [6.281, 1.655, 19.798], [5.346, 8.198, 12.577], [1.087, 9.017, 12.549], [0.055, 8.12, 13.995], [0.418, 5.308, 19.741], [4.916, 0.606, 14.523], [5.045, 3.491, 11.546], [10.438, 2.724, 11.988], [5.5, 4.204, 15.981], [6.918, 8.27, 13.521], [7.362, 1.232, 17.916], [2.606, 3.673, 14.731], [0.642, 3.679, 14.999], [2.356, 1.524, 18.922], [1.209, 0.462, 12.278], [9.925, 5.395, 17.917], [6.802, 5.893, 17.751], [10.011, 8.6, 15.823], [4.881, 1.911, 18.107]]}, "structure_after_r2SCAN": {"cell_angstrom": [10.5, 10.5, 29.0], "elements": "O O O O Si O O Si O O O Si O O Si O O Si O O O O O O O O O O Si O Si O Si O O Si O Si O O O O Si O Si O O Si O O Si Si Si O O Si O O O O O Si Si O Si Si O Si Si Si O O O O O O O O O O O Hf Hf O Hf Hf O O O O O O O O O O O O O Hf O Hf O Hf O O O Hf O O O O Hf O O O O O Hf O Hf O Hf Hf Hf Hf Hf Hf Hf Hf O O O Hf Hf O O Hf O O O Hf O Hf O O O O Zr Zr O Zr O Zr Zr O O O Zr O Zr O O O O O Zr O", "tags": "101111010100111100110011010010011000100010010101010101110000000101001001112111112221212111222121222222121211122211112212112111112122122222221112111111111111111111111111", "positions_angstrom": [[4.097, 1.431, 10.265], [8.316, 8.392, 5.324], [4.153, 5.897, 11.945], [3.72, 2.408, 13.499], [2.502, 9.507, 15.522], [8.589, 4.54, 12.231], [6.318, 6.711, 5.146], [4.139, 2.32, 11.719], [1.421, 1.264, 5.4], [6.481, 0.415, 10.123], [6.534, 1.057, 5.825], [5.37, 5.598, 5.838], [4.288, 9.391, 9.952], [4.388, 5.132, 9.436], [9.118, 7.685, 10.589], [5.217, 7.411, 14.755], [9.181, 1.003, 5.466], [1.27, 0.757, 8.697], [10.425, 8.457, 11.012], [7.939, 2.066, 11.545], [0.269, 9.429, 5.6], [5.67, 9.144, 5.632], [7.014, 6.116, 13.584], [1.679, 9.786, 9.438], [2.613, 5.385, 7.441], [6.563, 5.608, 10.924], [7.86, 4.992, 8.002], [8.038, 2.604, 7.182], [5.024, 5.068, 10.912], [3.978, 0.631, 5.601], [2.709, 4.539, 6.056], [9.328, 6.277, 9.832], [2.851, 8.691, 9.884], [3.137, 3.019, 6.354], [5.168, 0.045, 7.898], [8.206, 8.943, 8.225], [0.93, 1.824, 9.809], [0.126, 0.5, 5.983], [1.202, 4.577, 5.464], [2.591, 0.856, 7.77], [2.561, 2.945, 11.523], [9.595, 8.329, 7.646], [6.825, 8.054, 5.907], [3.064, 7.405, 8.914], [2.78, 1.459, 6.269], [5.984, 1.786, 15.475], [8.992, 4.563, 5.662], [7.601, 5.784, 12.14], [10.44, 6.802, 5.672], [5.478, 1.193, 12.388], [10.389, 5.257, 6.145], [1.226, 2.058, 11.385], [3.793, 6.082, 8.281], [7.613, 10.105, 12.469], [9.232, 3.667, 9.818], [6.938, 0.79, 11.63], [3.939, 5.173, 5.169], [8.042, 10.459, 7.659], [7.034, 8.044, 7.536], [0.086, 0.824, 7.596], [4.993, 6.322, 7.238], [9.786, 8.22, 6.031], [7.77, 4.099, 6.652], [8.174, 8.729, 9.796], [9.235, 4.966, 8.871], [4.983, 0.264, 9.511], [6.305, 4.276, 5.994], [5.329, 0.082, 6.275], [9.022, 3.243, 11.37], [7.97, 1.132, 6.547], [10.423, 5.112, 7.779], [2.565, 8.232, 11.458], [8.14, 7.66, 15.788], [9.629, 4.043, 20.026], [5.558, 7.563, 23.576], [9.553, 7.569, 19.909], [6.635, 4.021, 18.765], [7.326, 9.288, 17.909], [2.151, 9.696, 18.695], [3.497, 10.772, 15.998], [8.321, 2.312, 21.814], [1.601, 9.308, 23.202], [4.187, 0.56, 22.103], [1.505, 4.358, 19.086], [9.434, 4.062, 22.103], [3.482, 0.603, 18.157], [5.599, 5.806, 21.62], [2.664, 3.737, 16.362], [6.989, 7.442, 19.716], [4.458, 7.636, 19.965], [8.0, 7.558, 23.628], [2.748, 0.559, 23.627], [3.072, 5.81, 21.814], [7.032, 0.458, 20.049], [0.307, 7.561, 23.574], [6.061, 9.854, 14.783], [5.558, 4.059, 23.578], [0.35, 9.308, 21.617], [2.748, 4.059, 23.63], [1.6, 5.809, 23.202], [7.999, 0.559, 23.626], [6.853, 9.308, 23.203], [1.044, 10.111, 15.709], [1.601, 2.307, 23.202], [4.422, 4.073, 20.001], [0.349, 5.81, 21.616], [10.123, 0.557, 19.793], [8.255, 7.493, 18.053], [3.96, 5.86, 18.144], [3.071, 2.311, 21.814], [8.323, 9.309, 21.813], [8.32, 5.81, 21.812], [5.641, 5.798, 19.394], [9.978, 8.728, 17.656], [10.059, 2.777, 17.519], [2.726, 8.164, 16.37], [7.999, 4.061, 23.63], [5.599, 2.301, 21.62], [6.443, 3.319, 16.796], [0.348, 2.3, 21.618], [7.063, 10.618, 16.429], [4.48, 0.618, 19.926], [6.851, 2.308, 23.204], [0.357, 9.192, 19.404], [6.466, 6.122, 15.558], [3.238, 3.882, 18.247], [0.271, 2.447, 19.336], [9.841, 4.29, 16.369], [4.186, 4.06, 22.106], [3.239, 7.808, 18.275], [2.748, 7.559, 23.628], [5.599, 9.307, 21.62], [1.561, 7.316, 19.263], [9.437, 0.56, 22.101], [6.851, 5.809, 23.204], [3.071, 9.309, 21.813], [0.308, 4.061, 23.572], [4.186, 7.561, 22.103], [5.559, 0.56, 23.576], [0.307, 0.56, 23.574], [7.938, 4.34, 15.882], [6.027, 9.275, 19.586], [8.718, 10.611, 15.499], [9.437, 7.56, 22.101], [8.29, 7.275, 11.947], [2.878, 9.273, 13.928], [2.725, 5.943, 14.205], [4.7, 9.375, 18.008], [3.824, 7.345, 13.234], [6.08, 2.091, 19.589], [5.384, 8.366, 12.33], [1.048, 9.228, 12.419], [-0.04, 8.424, 13.828], [0.201, 5.781, 19.512], [4.72, 0.838, 14.361], [5.143, 3.549, 11.428], [10.459, 2.852, 11.979], [5.269, 4.582, 15.841], [6.861, 8.468, 13.432], [7.171, 1.625, 17.735], [2.434, 4.076, 14.481], [0.483, 4.164, 14.788], [2.168, 2.002, 18.733], [1.324, 0.665, 12.184], [9.715, 5.867, 17.672], [6.62, 6.343, 17.568], [9.851, 9.037, 15.611], [4.678, 2.348, 17.894]]}, "run_times": ["melt and quench of 2 cells with the learned potential PET-MAD, 64 runs (168 atoms): 2,068 to 5,684 s each on 4 vCPUs (AMD EPYC, Intel Xeon).", "r²SCAN relaxation, 127 runs (168 atoms): 86 to 1,013 s each on 16 vCPUs (AMD EPYC, Intel Xeon).", "HSE06 single point, 4 runs (168 atoms): 453 to 601 s each on 16 vCPUs (AMD EPYC)."]}